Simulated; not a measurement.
{"formula": "BiIrF8", "space_group": "P2_1/m", "property": "electric field gradients and quadrupole couplings", "method": {"name": "r²SCAN+rVV10", "program": "dft", "known_error": "These runs use the DFT code's usual PAW data, as the ground state did."}, "notes": ["Spin–orbit coupling is left out, which can move the gradients at and beside Bi and Ir. In our tests it moved some heavy elements' by next to nothing, and Bi's in Bi₂Se₃ by over half.", "The gradients are those of the magnetic state, whose order, uneven filling of the orbitals or slight distortion can give a site a gradient or an asymmetry that the structure's symmetry forbids. Where it makes a site's atoms differ, the largest is given. An NQR line leaves out the hyperfine field of that order, which would split it.", "The gradient at Ir depends on how its open d shell is filled, which spin–orbit coupling, left out here, can change. In our tests on four salts of Fe with nearly degenerate d orbitals, the splittings were mostly 1.6 to 3 times too large.", "The remaining notes are on the crystal's structure and ground state.", "Without a U, the gap in r²SCAN+rVV10 of a compound with moments on an open d shell can be several times too narrow.", "The magnetic orders were compared without spin–orbit coupling, which is strong on Ir, and can change which is lowest.", "r²SCAN+rVV10 can choose the wrong magnetic order, or give one to a crystal that really has none."], "structure": {"cell": {"a": 6.268, "b": 6.779, "c": 7.02, "beta": 106.42}, "sites": [["Bi", "2e", 0.0719, 0.25, 0.4335], ["Ir", "2e", 0.6986, 0.25, 0.8106], ["F", "2e", 0.445, 0.25, 0.8993], ["F", "2e", 0.5038, 0.25, 0.5486], ["F", "2e", 0.8947, 0.25, 0.0759], ["F", "2e", 0.9732, 0.25, 0.729], ["F", "4f", 0.1996, 0.5368, 0.6063], ["F", "4f", 0.2906, 0.0229, 0.1928]], "relaxed_in": "r²SCAN+rVV10", "starting_structure": "a guess, made by putting other elements into another crystal's structure, and relaxing or resizing it with learned potentials"}, "values": {"sites": {"Bi": {"Vzz_1e21_V_per_m2": 32.7, "asymmetry": 0.04, "Vzz_axis": "towards a neighbouring F", "isotope": "209Bi", "quadrupole_coupling_size_MHz": 334, "highest_NQR_line_MHz": 55.6}, "Ir": {"Vzz_1e21_V_per_m2": 33.7, "asymmetry": 0.03, "isotope": "191Ir", "quadrupole_coupling_size_MHz": 664, "highest_NQR_line_MHz": 332}, "F1": {"Vzz_1e21_V_per_m2": 20.5, "asymmetry": 0.59}, "F2": {"Vzz_1e21_V_per_m2": 19.2, "asymmetry": 0.31}, "F3": {"Vzz_1e21_V_per_m2": 19.8, "asymmetry": 0.36}, "F4": {"Vzz_1e21_V_per_m2": 17.2, "asymmetry": 0.05}, "F5": {"Vzz_1e21_V_per_m2": 7.95, "asymmetry": 0.54}, "F6": {"Vzz_1e21_V_per_m2": 14.9, "asymmetry": 0.12}}}, "ground_state": {"method": "r²SCAN+rVV10", "program": "dft", "energy_above_hull_meV_per_atom": 8, "magnetic_order": "antiferromagnetic"}, "notes_on_the_results": {"notes": ["The gradients are for atoms at rest. Vzz is the tensor's principal value of largest size. A coupling is the size of eQVzz/h, for the isotope's tabulated quadrupole moment Q (Stone, IAEA, INDC(NDS)-0833, 2021, and for Bi arXiv:2503.19488). A site's number counts its element's sites in the structure's order.", "By Löwdin's projections in the DFT code, Bi's p orbital along the axis of Vzz holds 0.38 electrons, and the two across it 0.44 each on average. These counts move charge from anions to cations, so they compare only between sites with like neighbours, and to about 0.03 electron. In our tests an imbalance of under 0.2 electron followed the gradient poorly.", "The gradient at Ir is less sure than the known error says."]}, "run_times": {"this_property": ["r²SCAN+rVV10 single point with electric field gradients (20 atoms, 150 k-points, spin-polarised): 2.8 min on 4 vCPUs (Intel Xeon).", "r²SCAN+rVV10 single point (20 atoms, 150 k-points, spin-polarised): 74 s on 16 vCPUs (AMD EPYC).", "Together these used 31 vCPU-minutes."]}}